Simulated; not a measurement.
{"formula": "NbRu3Ga2", "space_group": "P4/mmm", "property": "plasma frequency and Fermi velocity", "method": {"name": "r²SCAN", "program": "The DFT code and BoltzTraP2 26.3.1", "known_error": "In our tests on 28 metals, its plasma frequencies missed the measured ones by 13% in the median and were mostly too high, most of all in the magnets Fe and FeSn, at 1.7 and 2.6 times the measured."}, "notes": ["BoltzTraP2 interpolated the bands from 216 irreducible k-points. The sums over the Fermi surface are at 300 K, without spin–orbit coupling. The plasma frequency is Drude's, unscreened. All electrons are taken to have one mean free path λ, which isn't calculated. Correlations that make electrons heavier are left out."], "structure": {"cell": {"a": 3.097, "c": 8.954}, "sites": [["Nb", "1a", 0, 0, 0], ["Ru", "1d", 0.5, 0.5, 0.5], ["Ru", "2h", 0.5, 0.5, 0.1706], ["Ga", "2g", 0, 0, 0.3419]], "relaxed_in": "r²SCAN", "starting_structure": "a calculated one from the Alexandria database"}, "values": {"plasma_frequency_eV": 4.42, "rms_fermi_velocity_1e5_m_per_s": 5.87, "resistivity_times_mean_free_path_1e-16_ohm_m2": 15.4, "lowest_plasma_frequency_eV": 3.93, "highest_plasma_frequency_eV": 4.64, "resistivity_times_mean_free_path_along_best_axis_1e-16_ohm_m2": 14.8, "resistivity_times_mean_free_path_along_worst_axis_1e-16_ohm_m2": 16.8}, "ground_state": {"method": "r²SCAN", "program": "dft", "energy_above_hull_meV_per_atom": 78, "magnetic_order": "none"}, "notes_on_the_results": {"notes": ["The plasma frequency is 4.64 eV in the ab plane and 3.93 along c, with a root mean square of 4.42. On their own k-mesh, these sums have 0.31 states per eV and atom at the Fermi level.", "The resistivity times λ is 14.8 × 10⁻¹⁶ Ω m² in the ab plane and 16.8 along c, with a harmonic mean of 15.4."]}, "run_times": {"this_property": ["r²SCAN single point with band energies, 3 runs (6 atoms, 486 k-points): from 6 s (bands at 98 k-points) to 19 s (bands at 320 k-points) on 4 vCPUs (AMD EPYC), summing to 36 s.", "BoltzTraP2, band interpolation and Boltzmann transport, 2 runs (6 atoms, 6 bands): 7 s (98 irreducible k-points) and 7 s (216 irreducible k-points) on 4 vCPUs (AMD EPYC).", "Together these used 3.3 vCPU-minutes."]}}